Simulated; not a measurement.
{"formula": "SrCa3Ge2", "space_group": "Pmc2_1", "property": "point defect", "of": {"defect": "B on Ge's site", "site": ["Ge", "2a", 0, 0.3563, 0.7557]}, "method": {"name": "r²SCAN supercell at one k-point, searched from several starting structures in PBEsol, corrected for its size, and set against HSE06's band edges", "program": "VASP 6.6.1, with our DFT code for the band edges and the permittivity, and pydefect 0.10.1 for the correction", "known_error": "Twenty-four acceptors' levels were 0.26 eV from measured ones on average, and mostly too deep; formation energies were 0.5 eV off for Schottky and Frenkel pairs, nearly all in halides, and a like calculation of neutral oxygen vacancies was 0.8 eV off."}, "structure": {"cell": {"a": 4.894, "b": 9.051, "c": 7.909}, "sites": [["Sr", "2a", 0, 0.071, 0], ["Ca", "2a", 0, 0.33, 0.3693], ["Ca", "2b", 0.5, 0.1798, 0.6684], ["Ca", "2b", 0.5, 0.4262, 0.0429], ["Ge", "2a", 0, 0.3563, 0.7557], ["Ge", "2b", 0.5, 0.1489, 0.2795]], "relaxed_in": "r²SCAN", "starting_structure": "a calculated one from the Alexandria database"}, "values": {"host_band_gap_eV": 0.82, "stable_charges": [1, 0, -1], "transition_levels": [{"charges": "+1/0", "above_valence_band_eV": 0.04, "below_conduction_band_eV": 0.77}, {"charges": "0/-1", "above_valence_band_eV": 0.49, "below_conduction_band_eV": 0.33}], "formation_energy_with_fermi_level_at_valence_band_top_eV": {"+1": 1.82, "0": 1.87, "-1": 2.36}, "formation_energy_with_fermi_level_in_mid_gap_eV": 1.87, "growth_for_these_energies": {"favours_the_defect": "most", "chemical_potentials_from_elements_at_0_K_eV": {"B": -0.61, "Ge": -2.17}, "in_equilibrium_with": ["the phases into which the crystal would decompose, in its place", "elemental Ca", "solid Ca₂Ge from the Materials Project", "solid SrCaGe from the Materials Project", "solid SrB₆ from the Materials Project"]}, "unpaired_electrons": {"+1": 2, "0": 1, "-1": 0}, "capture_of_a_carrier": {"charge_before": -1, "captures": "hole", "zero_phonon_line_eV": 0.49, "relaxation_energy_eV": 0.17, "mean_phonon_energy_meV": 21, "huang_rhys_factor": 8.0, "classical_barrier_to_nonradiative_capture_eV": 0.15, "emission_peak_if_radiative_eV": 0.32, "emission_width_at_300_K_eV": 0.23}}, "ground_state": {"method": "r²SCAN", "program": "our DFT code", "energy_above_hull_meV_per_atom": 6, "magnetic_order": "none"}, "notes_on_the_results": {"notes": ["Charges from +1 to −1 were calculated, in a supercell of 48 atoms whose images lie 12.0 Å apart. There, at one mean-value k-point, away from Γ, VASP relaxed ten defect structures with PBEsol, and then, with r²SCAN, the best at each charge that the defect held. A relaxation stops, often at its first step in the second functional, once it is predicted to gain under 4 meV more in the first or 8 meV in the second, and that gain is counted. One that runs out of steps may have up to 50 meV left. The size correction (after Kumagai and Oba) uses a static permittivity of 23 to 26 by axis. Of two sites it is on the one that is lowest at a charge of −1, by 0.13 eV in PBEsol. Its other charges were started only there, and on another site its levels may differ.", "Aligned by the mean electrostatic potential, HSE06's valence-band top lies 0.09 eV below r²SCAN's, and its conduction-band bottom 0.04 eV above r²SCAN's, whose gap is 0.69 eV with the supercell's settings. Unless it is said below, a deep level stays put while those edges move, so its depth changes by that edge's shift.", "At a charge of −1, it has 7 Ca at 2.73 to 3.76 Å and 1 Sr at 2.97 Å, where Ge had 8 Ca at 2.98 to 3.56 Å and 1 Sr at 3.23 Å (of which 1 Ca is now 3.77 Å away). At a charge of 0, with one unpaired electron and 54% of the atoms' spin on one B, it has 6 Ca at 2.77 to 3.51 Å and 1 Sr at 2.97 Å, where Ge had 8 Ca at 2.98 to 3.56 Å and 1 Sr at 3.23 Å (of which 2 Ca are now 3.82 Å away). At a charge of +1, with two unpaired electrons and 52% of the atoms' spin on one B, it has 6 Ca at 2.85 to 3.57 Å and 1 Sr at 3.03 Å, where Ge had 8 Ca at 2.98 to 3.56 Å and 1 Sr at 3.23 Å (of which 2 Ca are now 3.77 to 3.85 Å away).", "These energies put the crystal 6 meV per atom above its competing phases of other formulas, which is within the functional's error, so it is taken as level with them, which narrows the chemical potentials' range or fixes them.", "At a charge of −1 the defect can capture a hole from the valence-band top, which frees 0.49 eV. The atoms then move, by 1.9 amu^½ Å in mass-weighted distance, and give 0.17 eV to phonons, so the emission peaks at 0.32 eV. Of that relaxation, 0.07 eV is the correction for the cell's size, mostly for the ions' polarisation beyond it. The motion and its forces are only those within the cell. By the forces that set off that motion, the phonons' mean energy is 21 meV, and so the Huang–Rhys factor is 8.0. That makes the band 0.14 eV wide at half its height in the cold, and 0.23 eV at 300 K. The two states' parabolas cross 0.15 eV up, which is the classical barrier to capture without light. Any error in HSE06's gap passes into these energies. Stiff modes rule the phonons' mean energy, so the Huang–Rhys factor is a lower bound. In our tests in GaN, this method's emission peaks were 0.15 to 0.9 eV too low.", "The level (+1/0) lies inside r²SCAN's own valence band, and would leave the gap if it moved with that edge to HSE06's. The level (+1/0) lies so near the valence-band top that the charge +1 may not be stable. Each charge's spin was chosen at a k-point that splits degenerate levels, and in PBEsol unless another came close there, so a higher one may be the true one. Only the nearest neighbours are listed, so longer bonds may be left out.", "The remaining notes are on the crystal's structure and ground state.", "At its size, the gap in r²SCAN is typically 20 to 40% too narrow, by our tests, and can be under half the real one."]}, "run_times": {"this_property": ["Our DFT code, r²SCAN single point (12 atoms, 45 k-points): 31 s on 4 vCPUs (Intel Xeon).", "Our DFT code, HSE06 single point with band energies (12 atoms, 54 k-points, bands at 2 k-points): 3.1 min on 16 vCPUs (AMD EPYC).", "Our DFT code, r²SCAN single point with band energies (12 atoms, 72 k-points, bands at 4 k-points): 28 s on 4 vCPUs (Intel Xeon).", "Our DFT code, r²SCAN DFPT Γ-point phonons, permittivity and Born charges with their ground state (12 atoms, 108 k-points, further k-points of its own for the field's response): 2.1 min on 16 vCPUs (AMD EPYC).", "pydefect, finite-size charge corrections, 12 runs: 2 to 3 s each on 4 vCPUs (AMD EPYC), summing to 25 s.", "Its runs, timed or not, include those on the perfect crystal, and any on an element, but not those behind its hull of competing phases."]}}